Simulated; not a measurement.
{"formula": "BaSrCa2Cl8", "space_group": "P2/m", "property": "orbital make-up of the electronic states", "method": {"name": "r²SCAN+rVV10, with Löwdin's projections of the states", "program": "our DFT code", "known_error": "In our tests on 61 crystals, our DFT code and VASP agreed within 0.05 eV on a centre and 1 point on a share nine times in ten, but another choice of orbitals often changes a share by 10 to 60% of itself, and typically moves a centre by 0.1 eV, or by 0.3 for an early metal's d and 0.7 for a metal's p."}, "notes": ["Our DFT code projects the states on free atoms' orbitals, made orthogonal by Löwdin's method, and our own script averages over energy, so counts and shares are approximate.", "A shell's centre is the mean energy of the middle 80% of its filled states, over all its element's atoms, and its marks are the means around their 10% and 90% points. Its count includes its share of the bonds, so a formally empty shell has one too.", "Energies are from the valence-band top, and states are counted down to −17 eV. A shell may have gaps between its marks, so its centre is a mean and needn't be a level. Weight in a distant band can pull a mark far out, and the centre too.", "The shares of the highest filled and the lowest empty state are means over any states that are degenerate with them. Those within 0.3 eV can differ, since a flatter band nearby can outweigh that state.", "The rest of the states lies in shells that aren't named, such as most elements' outer s, or in no orbital, as between the atoms. At the lowest empty state it is so large that the named shells are a poor description. Most metals' empty p shells aren't projected on, so their neighbours' counts and shares take in part of that weight.", "The empty d shells of Ba, Sr and Ca are projected on for the shares, and not for the counts.", "The d shells of Ba, Sr and Ca are wide enough to take in part of the neighbours' states, so their weight in the filled states can be too high.", "These states are calculated without spin–orbit coupling, which would split Ba 5p.", "The remaining notes are on the crystal's structure and ground state.", "The gap of a halide in r²SCAN+rVV10 is typically 25 to 35% too narrow, by our tests."], "caution": "The crystal's structure or ground state is in some doubt; see the notes after the results.", "structure": {"cell": {"a": 6.534, "b": 8.723, "c": 6.458, "beta": 90.99}, "sites": [["Ba", "1a", 0, 0, 0], ["Sr", "1b", 0, 0.5, 0], ["Ca", "2l", 0.5, 0.2546, 0.5], ["Cl", "2m", 0.2726, 0, 0.6222], ["Cl", "2n", 0.2685, 0.5, 0.6422], ["Cl", "4o", 0.2633, 0.2626, 0.152]], "relaxed_in": "r²SCAN+rVV10", "starting_structure": "a calculated one from the Alexandria database"}, "values": {"filled_shells": {"Ba 5p": {"electrons_per_atom": 6.0, "centre_eV": -10.22, "lower_mark_eV": -10.8, "upper_mark_eV": -10.0}, "Cl 3p": {"electrons_per_atom": 5.8, "centre_eV": -1.01, "lower_mark_eV": -1.8, "upper_mark_eV": -0.2}}, "shares_within_0.3_eV_of_the_valence_band_top_percent": {"Cl 3p": 97, "Ca 3d": 1, "Ba 5d": 1, "the rest": 1}, "shares_within_0.3_eV_of_the_conduction_band_bottom_percent": {"Ca 3d": 26, "Ba 5d": 23, "Sr 4d": 14, "Cl 3p": 4, "the rest": 33}, "shares_of_the_highest_filled_state_percent": {"Cl 3p": 99}, "shares_of_the_lowest_empty_state_percent": {"Ca 3d": 23, "Ba 5d": 13, "Sr 4d": 9, "Cl 3p": 2, "the rest": 53}}, "ground_state": {"method": "r²SCAN+rVV10", "program": "our DFT code", "energy_above_hull_meV_per_atom": 77, "magnetic_order": "none"}, "notes_on_the_results": {"notes": ["The highest energy at which Ba 5p holds most of the states is −10.17 eV, and the next band begins 7.85 eV above that.", "The remaining notes are on the crystal's structure and ground state.", "The crystal's relaxation moved far from the starting structure."]}, "run_times": {"this_property": ["Our DFT code, r²SCAN+rVV10 single point with density of states, 2 runs (12 atoms, 48 k-points, 567-point k-mesh for the density of states): 43 to 53 s each on 16 vCPUs (Intel Xeon).", "Of these, the runs added for the analysis of the shells (methods run: r²SCAN+rVV10) used 14 vCPU-minutes.", "Of these, the runs added for the analysis of the band edges (methods run: r²SCAN+rVV10) used 11 vCPU-minutes.", "A calculation may also rest on runs that weren't added for it."]}}